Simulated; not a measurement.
{"material": "amorphous SiO₂/largely crystalline HfO₂ with an oxide layer of 75% V and 25% Nb", "family": "dipole layers between amorphous silica and largely crystalline hafnia", "design": {"dopant": "V", "codopant": "Nb", "share": 25}, "added_cations_1e14_per_cm2": {"Nb": 1.81, "V": 5.44}, "method": "Learned potentials made this structure. NEP89 quenched the two films, and PET-MAD relaxed them, and then, with every mass set to 25 u, melted the middle of the stack at 5000 K, held it at 3200 K for 4.5 ps, cooled it to 1400 K in 9 ps and then to 100 K, and relaxed it. r²SCAN at 500 eV (PAW, Γ point, dipole correction) then relaxed it for up to 12 steps, towards 0.12 eV/Å. Atoms tagged 0 stayed where the potentials put them, and those tagged 2 moved as one body. The undoped stacks' and crystalline oxides' values were calculated beforehand in the DFT code, with the same PAW files. A threshold shift is the vacuum step of a blank, which is the same stack with a layer of HfO₂, less this stack's.", "check_against_measurements": "This method missed its check: for six elements, differences between mean shifts were 0.32 V off, where 0.25 was allowed and predicting no change gives 0.44. That supports a large change's direction, and not its size. The other quantities are unchecked. No measured shift was compared for Nb. No measured shift was compared for V.", "limits": "There is no silicon channel, gate metal or fixed charge, and the layer was put at the interface by hand. The potentials have no explicit long-range electrostatics. PET-MAD's energies favour large dipoles more than r²SCAN's do, so it probably exaggerates differences between layers. The slab's free faces can set its gap. The melt's height is fixed by an assumed volume for each oxide, which the added thickness mostly repeats.", "note": "This is one small glass. Its step scatters from glass to glass by 0.6 to 1.2 V, depending on the layer, so only the mean of many is a prediction. A state's shares are as the DFT code divides it among the atoms, and another division would give other shares.", "zero_of_the_shifts": "The blank only adds HfO₂ to HfO₂, which should shift nothing, yet its vacuum step lies 0.26 ± 0.05 V from that of the stack with no layer, for an unknown cause. So the zero of these shifts is unsure by about that much, and those from the blank were mostly more negative than the measured ones.", "threshold_shift_of_all_cells_V": {"mean": -0.271, "standard_error": 0.072, "cells": 125, "mean_from_the_stack_with_no_layer": -0.012}, "r2SCAN": {"vacuum_step_hafnia_less_silica_eV": -1.95, "slab_gap_eV": 2.299, "highest_filled_state_shares": {"Si": 0.0, "O": 0.95, "Hf": 0.05, "V": 0.0, "Nb": 0.0}, "lowest_empty_state_shares": {"Si": 0.0, "O": 0.25, "Hf": 0.02, "V": 0.72, "Nb": 0.0}, "threshold_shift_V": 0.406, "largest_force_left_eV_per_angstrom": 0.068, "dopants": {"Nb": {"effective_coordination_number": 4.53, "oxygen_bond_angstrom": 1.909, "share_of_its_oxygens_on_Si": 0.0, "share_of_its_oxygens_on_Hf": 0.44}, "V": {"effective_coordination_number": 3.9, "oxygen_bond_angstrom": 1.719, "share_of_its_oxygens_on_Si": 0.0, "share_of_its_oxygens_on_Hf": 0.7}}, "Si_O_Si_bridges": 47, "oxygens_on_one_Si": 2, "O_O_bonds": 0}, "structure_from_the_learned_potentials": {"cell_angstrom": [10.5, 10.5, 30.0], "elements": "Si O Si Si Si O O O O Si O O Si O O O O O Si O O Si O O Si Si O Si O Si O O O O Si O O Si O Si O O O Si Si O Si Si Si O Si O O O Si O O O O O O O O Si O O O O O Si O O Hf O Hf O O O O O O Hf O O O Hf Hf O Hf O O Hf Hf Hf O O Hf O Hf O O Hf Hf Hf O Hf O O O Hf O O Hf Hf Hf O O O O O O Hf O O Hf O O O O O O O O O O Hf O O Hf Hf O O O O O O V V O V V V O O O O O O O O V O O O Nb O O O O O Nb O", "tags": "0000100111000100000111001101100111011011100001101100001110011011110010002212121222122121222221112111211221222211221221211221112222211111121111111111111111111111111111111111", "positions_angstrom": [[8.664, 9.329, 6.244], [10.185, 8.838, 6.183], [7.684, 6.596, 6.097], [7.259, 2.282, 8.523], [7.846, 8.799, 11.616], [2.057, 10.131, 6.165], [5.978, 1.662, 7.729], [2.472, 5.262, 10.789], [3.415, 7.335, 11.88], [2.781, 2.371, 9.098], [9.453, 3.037, 5.25], [3.985, 9.291, 7.64], [4.941, 5.082, 6.27], [10.232, 10.396, 9.523], [10.035, 4.465, 7.499], [1.264, 8.725, 8.229], [8.048, 9.364, 7.764], [1.68, 3.224, 8.296], [7.469, 8.053, 8.564], [2.165, 1.941, 10.512], [3.542, 7.309, 9.357], [2.526, 8.704, 12.014], [6.226, 5.941, 5.754], [8.746, 0.332, 5.634], [5.234, 4.377, 9.22], [3.661, 6.32, 10.636], [8.416, 2.32, 7.408], [9.19, 0.732, 10.467], [4.141, 3.193, 9.356], [5.539, 1.998, 6.184], [4.389, 0.881, 5.913], [0.244, 6.041, 12.249], [0.019, 7.93, 10.465], [7.946, 1.429, 9.71], [3.386, 0.126, 6.955], [1.034, 3.633, 12.202], [0.222, 4.825, 9.882], [2.026, 5.938, 6.118], [8.515, 10.256, 11.545], [5.093, 9.948, 11.746], [6.712, 3.697, 9.142], [6.88, 1.986, 5.261], [7.811, 8.13, 5.496], [4.512, 8.522, 8.942], [0.859, 4.606, 8.413], [10.106, 1.756, 11.292], [1.117, 2.087, 11.742], [1.22, 8.806, 6.607], [0.968, 4.957, 11.314], [5.022, 5.439, 10.456], [9.922, 4.499, 5.87], [8.8, 5.603, 5.475], [1.813, 5.718, 7.719], [5.887, 7.891, 8.423], [10.405, 7.598, 12.064], [5.379, 1.994, 16.756], [6.35, 9.007, 12.223], [4.932, 5.23, 7.874], [3.539, 5.602, 5.652], [2.059, 9.43, 10.623], [1.789, 1.217, 12.907], [0.9, 5.006, 5.354], [4.818, 9.53, 10.196], [0.759, 9.147, 9.681], [7.792, 8.132, 10.135], [8.885, 7.925, 12.527], [4.967, 3.49, 5.96], [1.839, 7.519, 5.865], [1.134, 8.41, 12.815], [8.409, 1.913, 5.837], [7.998, 6.759, 7.712], [3.024, 1.074, 8.198], [6.119, 5.227, 23.224], [7.231, 3.477, 22.933], [4.771, 0.157, 20.672], [9.952, 10.474, 22.736], [0.314, 3.027, 18.789], [7.561, 1.728, 24.747], [2.916, 2.774, 18.004], [4.752, 1.724, 24.699], [9.951, 3.47, 22.732], [3.455, 10.474, 24.322], [4.476, 0.258, 14.948], [1.982, 10.473, 22.93], [7.232, 10.479, 22.934], [1.184, 7.098, 19.978], [0.867, 1.724, 23.213], [8.452, 0.127, 18.652], [0.869, 8.724, 23.215], [2.31, 8.725, 24.745], [2.31, 1.727, 24.739], [8.707, 3.474, 24.32], [0.869, 5.223, 23.214], [10.09, 3.582, 20.645], [5.181, 8.273, 18.578], [7.364, 4.956, 12.724], [6.12, 8.728, 23.222], [8.045, 8.179, 17.339], [8.704, 6.673, 20.759], [9.838, 6.749, 19.197], [4.703, 10.477, 22.739], [5.096, 6.992, 20.425], [4.932, 3.42, 20.576], [8.706, 10.476, 24.322], [7.563, 5.225, 24.75], [2.018, 1.302, 19.25], [10.004, 1.725, 24.692], [4.753, 5.226, 24.698], [1.981, 6.974, 22.932], [6.116, 1.727, 23.223], [7.029, 6.972, 19.747], [0.544, 0.052, 18.976], [3.455, 6.973, 24.324], [3.453, 3.474, 24.323], [9.872, 10.39, 20.488], [9.95, 6.973, 22.732], [4.753, 8.724, 24.695], [4.836, 4.821, 18.625], [2.31, 5.224, 24.744], [4.379, 4.462, 16.185], [5.987, 1.759, 21.216], [8.709, 6.975, 24.323], [7.563, 8.731, 24.749], [0.724, 1.698, 21.04], [3.286, 8.786, 18.153], [5.69, 5.206, 21.17], [4.702, 6.975, 22.739], [10.005, 5.222, 24.689], [4.702, 3.474, 22.74], [1.982, 3.476, 22.927], [10.005, 8.72, 24.691], [8.508, 4.712, 20.679], [0.652, 8.687, 21.058], [5.704, 8.802, 21.116], [0.005, 2.29, 16.162], [7.16, 8.911, 18.961], [0.669, 5.304, 21.051], [7.231, 6.978, 22.939], [3.673, 1.432, 13.453], [6.177, 3.848, 17.202], [3.21, 7.174, 19.851], [8.489, 8.882, 20.558], [8.655, 1.834, 20.42], [7.914, 6.531, 14.96], [1.464, 7.907, 18.145], [5.154, 1.015, 12.09], [3.134, 4.383, 18.468], [6.828, 5.328, 14.159], [2.32, 5.611, 14.886], [9.866, 3.211, 17.267], [3.964, 1.194, 16.265], [7.576, 1.568, 19.098], [3.58, 1.836, 20.496], [3.917, 3.499, 13.49], [6.14, 0.258, 19.152], [3.069, 9.986, 19.847], [6.843, 3.973, 15.195], [9.862, 4.848, 16.748], [8.149, 2.626, 17.68], [10.466, 7.291, 15.925], [3.849, 4.792, 14.617], [6.238, 2.882, 19.071], [3.046, 7.984, 16.228], [3.675, 9.674, 12.64], [1.666, 6.779, 16.352], [5.074, 5.876, 14.045], [7.396, 5.446, 17.433], [2.948, 4.272, 20.125], [1.951, 5.448, 17.772], [3.074, 0.225, 17.496], [8.667, 6.566, 16.659], [2.955, 2.16, 15.372]]}, "structure_after_r2SCAN": {"cell_angstrom": [10.5, 10.5, 30.0], "elements": "Si O Si Si Si O O O O Si O O Si O O O O O Si O O Si O O Si Si O Si O Si O O O O Si O O Si O Si O O O Si Si O Si Si Si O Si O O O Si O O O O O O O O Si O O O O O Si O O Hf O Hf O O O O O O Hf O O O Hf Hf O Hf O O Hf Hf Hf O O Hf O Hf O O Hf Hf Hf O Hf O O O Hf O O Hf Hf Hf O O O O O O Hf O O Hf O O O O O O O O O O Hf O O Hf Hf O O O O O O V V O V V V O O O O O O O O V O O O Nb O O O O O Nb O", "tags": "0000100111000100000111001101100111011011100001101100001110011011110010002212121222122121222221112111211221222211221221211221112222211111121111111111111111111111111111111111", "positions_angstrom": [[8.664, 9.329, 6.244], [10.185, 8.838, 6.183], [7.684, 6.596, 6.097], [7.259, 2.282, 8.523], [7.861, 8.755, 11.608], [2.057, 10.131, 6.165], [5.978, 1.662, 7.729], [2.486, 5.238, 10.776], [3.418, 7.307, 11.88], [2.78, 2.368, 9.1], [9.453, 3.037, 5.25], [3.985, 9.291, 7.64], [4.941, 5.082, 6.27], [10.228, 10.382, 9.542], [10.035, 4.465, 7.499], [1.264, 8.725, 8.229], [8.048, 9.364, 7.764], [1.68, 3.224, 8.296], [7.469, 8.053, 8.564], [2.172, 1.918, 10.512], [3.541, 7.308, 9.36], [2.528, 8.675, 11.998], [6.226, 5.941, 5.754], [8.746, 0.332, 5.634], [5.233, 4.372, 9.214], [3.666, 6.304, 10.625], [8.416, 2.32, 7.408], [9.201, 0.728, 10.499], [4.141, 3.189, 9.353], [5.539, 1.998, 6.184], [4.389, 0.881, 5.913], [0.29, 6.023, 12.258], [0.045, 7.908, 10.464], [7.984, 1.46, 9.723], [3.386, 0.126, 6.955], [1.066, 3.611, 12.213], [0.228, 4.811, 9.89], [2.026, 5.938, 6.118], [8.483, 10.229, 11.533], [5.133, 9.877, 11.754], [6.713, 3.696, 9.136], [6.88, 1.986, 5.261], [7.811, 8.13, 5.496], [4.512, 8.522, 8.942], [0.859, 4.606, 8.413], [10.16, 1.669, 11.382], [1.177, 2.058, 11.783], [1.22, 8.806, 6.607], [0.986, 4.927, 11.314], [5.033, 5.431, 10.456], [9.922, 4.499, 5.87], [8.8, 5.603, 5.475], [1.813, 5.718, 7.719], [5.887, 7.891, 8.423], [10.426, 7.57, 12.059], [5.884, 1.514, 16.787], [6.359, 8.899, 12.214], [4.932, 5.23, 7.874], [3.539, 5.602, 5.652], [2.068, 9.424, 10.622], [1.903, 1.239, 12.961], [0.9, 5.006, 5.354], [4.825, 9.521, 10.201], [0.762, 9.141, 9.682], [7.817, 8.096, 10.127], [8.901, 7.883, 12.519], [4.967, 3.49, 5.96], [1.839, 7.519, 5.865], [1.139, 8.407, 12.807], [8.409, 1.913, 5.837], [7.998, 6.759, 7.712], [3.024, 1.074, 8.198], [6.672, 4.77, 23.337], [7.784, 3.02, 23.047], [5.372, -0.287, 20.779], [10.505, 10.017, 22.849], [0.88, 2.609, 18.9], [8.114, 1.271, 24.861], [3.455, 2.336, 18.101], [5.306, 1.267, 24.813], [10.504, 3.013, 22.845], [4.008, 10.017, 24.436], [4.753, -0.08, 14.92], [2.536, 10.016, 23.044], [7.786, 10.022, 23.047], [1.767, 6.618, 20.105], [1.42, 1.267, 23.326], [9.061, -0.392, 18.761], [1.422, 8.267, 23.329], [2.864, 8.268, 24.858], [2.863, 1.27, 24.852], [9.26, 3.017, 24.434], [1.422, 4.766, 23.327], [10.638, 3.134, 20.761], [5.744, 7.844, 18.707], [8.031, 4.399, 12.803], [6.673, 8.271, 23.335], [8.565, 7.655, 17.436], [9.268, 6.236, 20.88], [10.418, 6.286, 19.319], [5.256, 10.02, 22.853], [5.666, 6.55, 20.556], [5.542, 2.958, 20.655], [9.259, 10.019, 24.436], [8.116, 4.768, 24.863], [2.597, 0.867, 19.374], [10.558, 1.268, 24.805], [5.306, 4.768, 24.812], [2.534, 6.517, 23.045], [6.67, 1.27, 23.336], [7.592, 6.507, 19.855], [1.136, -0.398, 19.086], [4.008, 6.516, 24.437], [4.006, 3.017, 24.436], [10.452, 9.918, 20.58], [10.503, 6.516, 22.845], [5.306, 8.267, 24.808], [5.421, 4.291, 18.7], [2.863, 4.767, 24.858], [4.973, 4.052, 16.241], [6.557, 1.308, 21.33], [9.262, 6.517, 24.437], [8.116, 8.273, 24.862], [1.289, 1.236, 21.146], [3.858, 8.365, 18.282], [6.244, 4.75, 21.274], [5.255, 6.518, 22.852], [10.558, 4.765, 24.802], [5.255, 3.017, 22.853], [2.535, 3.019, 23.04], [10.558, 8.262, 24.805], [9.076, 4.268, 20.81], [1.221, 8.217, 21.165], [6.288, 8.357, 21.231], [0.682, 1.835, 16.289], [7.731, 8.436, 19.061], [1.243, 4.83, 21.17], [7.784, 6.521, 23.052], [3.786, 1.237, 13.55], [6.727, 3.342, 17.24], [3.789, 6.723, 19.959], [9.059, 8.412, 20.67], [9.226, 1.388, 20.47], [8.539, 6.001, 15.039], [2.034, 7.481, 18.289], [5.251, 0.919, 12.157], [3.704, 3.938, 18.568], [7.462, 4.809, 14.213], [2.932, 5.339, 14.995], [10.474, 2.747, 17.355], [4.408, 0.799, 16.309], [8.196, 1.089, 19.12], [4.18, 1.4, 20.581], [4.264, 3.242, 13.576], [6.744, -0.193, 19.248], [3.656, 9.567, 19.961], [7.426, 3.455, 15.246], [10.475, 4.376, 16.824], [8.76, 2.089, 17.703], [11.018, 6.865, 16.079], [4.434, 4.508, 14.698], [6.85, 2.383, 19.138], [3.608, 7.633, 16.362], [3.693, 9.623, 12.639], [2.231, 6.416, 16.499], [5.742, 5.465, 14.086], [7.993, 4.894, 17.518], [3.525, 3.846, 20.222], [2.552, 5.037, 17.86], [3.622, -0.198, 17.588], [9.236, 6.064, 16.761], [3.369, 1.854, 15.523]]}, "run_times": ["melt and quench of 2 cells with the learned potential PET-MAD, 64 runs (172 atoms): 3,737 to 7,446 s each on 4 vCPUs (AMD EPYC, Intel Xeon).", "r²SCAN relaxation, 128 runs (172 atoms): 113 to 1,363 s each on 16 vCPUs (AMD EPYC, Intel Xeon).", "HSE06 single point, 4 runs (172 atoms): 660 to 1,230 s each on 16 vCPUs (AMD EPYC, Intel Xeon)."]}